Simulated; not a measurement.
{"formula": "Ge3N4", "space_group": "P31c", "property": "point defect", "of": {"defect": "As on Ge's site", "site": ["Ge", "6c", 0.0823, 0.5115, 0]}, "method": {"name": "DD-RSH-CAM supercell at one k-point, with the atoms held where r²SCAN left them after a search in PBEsol, and corrected for its size", "program": "VASP 6.6.1, with our DFT code for the band gap and the permittivities, and pydefect 0.10.1 for the correction", "known_error": "Seventeen donors' levels were 0.19 eV from measured ones on average, but the six deeper than 0.1 eV were 0.4 off and the worst 1.7."}, "notes": ["VASP then ran DD-RSH-CAM on four of the defect's structures and on the perfect cell, with the atoms held. Those are the states that were stable in r²SCAN or might become so, and the hybrid hasn't tested any other charge. The valence-band top is the perfect cell's highest level, moved by r²SCAN's step from its k-point to the true top, and the gap of 4.5 eV is DD-RSH-CAM's by our DFT code. DD-RSH-CAM's share of exact exchange falls from 100% at short range to 21% at long range, which is the inverse of the crystal's electronic permittivity, and is half way between at 0.3 Å.", "Only the nearest neighbours are listed, so longer bonds may be left out.", "The remaining notes are on the crystal's structure and ground state.", "The gap in r²SCAN is typically 20 to 30% too narrow, by our tests."], "caution": "Some of these results are doubtful; see the notes after them.", "structure": {"cell": {"a": 8.215, "c": 5.94}, "sites": [["Ge", "6c", 0.0823, 0.5115, 0], ["Ge", "6c", 0.0859, 0.8326, 0.2963], ["N", "2a", 0, 0, 0.2972], ["N", "2b", "1/3", "2/3", 0.9391], ["N", "6c", 0.0032, 0.6835, 0.0428], ["N", "6c", 0.0447, 0.3884, 0.2722]], "relaxed_in": "r²SCAN", "starting_structure": "a calculated one from the Materials Project"}, "values": {"host_band_gap_eV": 4.52, "stable_charges": [1, -1], "transition_levels": [{"charges": "+1/-1", "above_valence_band_eV": 3.91, "below_conduction_band_eV": 0.61}]}, "ground_state": {"method": "r²SCAN", "program": "our DFT code", "energy_above_hull_meV_per_atom": 0, "magnetic_order": "none"}, "notes_on_the_results": {"notes": ["Charges from +1 to −1 were calculated, in a supercell of 84 atoms whose images lie 10.1 Å apart. There, at one mean-value k-point, away from Γ, VASP relaxed 13 defect structures with PBEsol, and then, with r²SCAN, the best at each charge that the defect held. A relaxation stops, often at its first step in the second functional, once it is predicted to gain under 4 meV more in the first or 8 meV in the second, and that gain is counted. One that runs out of steps may have up to 50 meV left. The size correction (after Kumagai and Oba) uses a static permittivity of 9.1 to 9.2 by axis. Of two sites it is on the one that is lowest at a charge of +1, by 0.09 eV in PBEsol. Its other charges were started only there, and on another site its levels may differ.", "As the Fermi level rises through the gap, the defect's charge goes from +1 to −1. (+1/−1) lies 3.91 eV above the valence-band top and 0.61 eV below the conduction-band bottom. It takes more than one electron at once (negative U), and there the charge 0 lies 0.36 eV higher.", "Counting from the valence-band top, the study from r²SCAN's energies, in HSE06's gap of 3.8 eV, has (+1/−1) at 3.19 eV. That puts (+1/−1) 0.61 eV below HSE06's conduction-band bottom.", "At a charge of +1, it has 4 N at 1.80 Å, where Ge had 4 N at 1.84 Å. At a charge of −1, it has 3 N at 1.87 to 1.90 Å, where Ge had 4 N at 1.84 Å (of which 1 N is now 2.61 Å away), and one N atom has moved 1.0 Å away from the defect's site.", "At a charge of −1, DD-RSH-CAM leaves a force of 0.8 eV/Å, net of any in the perfect cell, on an atom, so that state might gain up to some tenths of an eV by relaxing."]}, "run_times": {"this_property": ["Our DFT code, r²SCAN DFPT permittivity and Born charges with their ground state (28 atoms, 80 k-points, further k-points of its own for the field's response): 53 s on 16 vCPUs (AMD EPYC).", "Our DFT code, RPA@r²SCAN dielectric matrix at one q-point with its ground state (28 atoms, 2 k-points, 1,448 empty bands, 150 eV screening cutoff): 38 s on 16 vCPUs (AMD EPYC).", "Our DFT code, DD-RSH-CAM single point (28 atoms, 36 k-points): 85 s on 16 vCPUs (AMD EPYC).", "Our DFT code, DD-RSH-CAM's screened stand-in single point with band energies (28 atoms, 36 k-points, bands at 1 k-point): 2.9 min on 16 vCPUs (AMD EPYC).", "Our DFT code, r²SCAN single point (28 atoms, 36 k-points): 20 s on 4 vCPUs (AMD EPYC).", "Our DFT code, HSE06 single point with band energies (28 atoms, 36 k-points, bands at 1 k-point): 1.8 min on 16 vCPUs (AMD EPYC).", "Our DFT code, r²SCAN single point with band energies (28 atoms, 80 k-points, bands at 4 k-points): 23 s on 4 vCPUs (AMD EPYC).", "Our DFT code, r²SCAN DFPT Γ-point phonons, permittivity and Born charges with their ground state (28 atoms, 80 k-points, further k-points of its own for the field's response): 2.8 min on 16 vCPUs (AMD EPYC).", "pydefect, finite-size charge corrections, 20 runs: 2 to 4 s each on 4 vCPUs (AMD EPYC), summing to 54 s.", "Its runs, timed or not, include those on the perfect crystal, and the semilocal search for the defect's structures."]}}